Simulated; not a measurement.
{"formula": "HfV2O6", "space_group": "Cm", "property": "relaxed structure and formation energy", "method": {"name": "r²SCAN+U (U = 1 eV on V)", "program": "dft", "known_error": "On oxides and halides with a U in our tests, it missed measured formation enthalpies by 0.03 eV per atom and volumes by 1% on average. Its competing phases and elements may have used any of our builds. Put on one zero, their energies agreed within 0.13 meV per atom in nine of ten, but about one magnetic run in fifty ended in another state."}, "notes": ["A learned potential took the relaxation's first steps, and DFT finished it. No distortion of lower symmetry was looked for, except any that an order of spins or orbitals brings, so the crystal may be unstable against one.", "The values with spin–orbit coupling rest on a further run, with no atom moved and the spins started along c. All the others leave it out.", "The hull is built from a list of measured and predicted phases of these elements, in the same method. Most of those were relaxed by a learned potential and then loosely by DFT, which in a few left the potential's cell as it was.", "The energies of the metals with a U, and of O₂, F₂ and Cl₂, each have a shift that is fitted to measured formation enthalpies.", "A label such as V1 counts that element's sites, in the structure's order.", "The formation energy is relative to hcp Hf, V's fitted energy and O₂'s fitted energy.", "Its gap is called direct or indirect in the zone of the magnetic cell, which is twice as large as the crystal's primitive cell and folds its bands.", "In our tests on six oxides and oxyhalides of Ti or V with one d electron, the gap in r²SCAN with a U was 0.1 to 0.7 eV too narrow in three, but about 0.8 too wide in the three whose measured gaps are only 0.1 to 0.2 eV.", "r²SCAN+U can choose the wrong magnetic order, or give one to a crystal that really has none.", "A U can give moments to a compound with one d electron that really has none, as it does the metal SrVO₃, and VO₂, whose ions really pair."], "caution": "Some of these results are doubtful; see the notes after them.", "values": {"formation_energy_eV_per_atom": -2.874, "energy_above_hull_meV_per_atom": 70, "band_gap_eV": 1.22, "gap_is_direct": false, "least_direct_gap_eV": 1.27, "density_g_per_cm3": 6.2, "volume_Å3_per_atom": 11.21, "magnetic_order": "antiferromagnetic", "kind_of_order_is_decided_in_this_method": true, "net_moment_μB_per_formula_unit": 0.0, "formation_energy_with_spin_orbit_eV_per_atom": -2.872, "band_gap_with_spin_orbit_eV": 1.21, "dimensions_of_bonding": 3, "is_polar": true, "nearest_neighbours_Å": {"V–O": 1.76, "Hf–O": 2.07}, "neighbours": {"Hf": "7 O at 2.07 to 2.33 Å [1 more O at 2.88 Å]", "V1 and V2": "6 O at 1.76 to 2.18 Å", "O1 and O6": "2 V (1 at 1.76 and 1 at 2.15 to 2.18 Å) and 1 Hf at 2.07 to 2.11 Å", "O2": "3 V (2 at 1.92 and 1 at 2.11 Å) and 1 Hf at 2.33 Å", "O3 and O4": "1 V at 1.83 to 1.84 Å and 2 Hf at 2.12 to 2.24 Å", "O5": "3 V (2 at 1.90 and 1 at 2.00 Å)"}, "shortest_distances_of_other_pairs_Å": {"V–V": 3.1, "Hf–V": 3.27, "Hf–Hf": 3.63}, "lowest_mixture_of_other_formulas": [{"formula": "VO2", "space_group": "P2_1/c", "share_of_atoms": 0.667, "formation_energy_eV_per_atom": -2.465, "structure_is_from": "our own calculations"}, {"formula": "HfO2", "space_group": "P2_1/c", "share_of_atoms": 0.333, "formation_energy_eV_per_atom": -3.9, "structure_is_from": "the Materials Project"}], "energy_above_that_mixture_meV_per_atom": 70}, "structure": {"cell": {"a": 9.669, "b": 3.629, "c": 6.523, "beta": 118.2}, "sites": [["Hf", "2a", 0, 0, 0], ["V", "2a", 0.163, 0, 0.608], ["V", "2a", 0.7994, 0, 0.3558], ["O", "2a", 0.0107, 0, 0.6846], ["O", "2a", 0.2335, 0, 0.3482], ["O", "2a", 0.3464, 0, 0.8814], ["O", "2a", 0.6282, 0, 0.0634], ["O", "2a", 0.7077, 0, 0.5732], ["O", "2a", 0.9496, 0, 0.2752]], "relaxed_in": "r²SCAN+U (U = 1 eV on V)", "before_relaxation": {"source": "a calculated one from the Alexandria database", "space_group": "Cm", "cell": {"a": 9.829, "b": 3.693, "c": 6.571, "beta": 118.52}, "sites": [["Hf", "2a", 0, 0, 0], ["V", "2a", 0.1574, 0, 0.602], ["V", "2a", 0.7958, 0, 0.3557], ["O", "2a", 0.003, 0, 0.6806], ["O", "2a", 0.2278, 0, 0.3404], ["O", "2a", 0.3431, 0, 0.8729], ["O", "2a", 0.6214, 0, 0.0591], ["O", "2a", 0.6974, 0, 0.5615], ["O", "2a", 0.9442, 0, 0.2663]]}}, "notes_on_the_results": {"notes": ["Through its 7 O, Hf shares edges with 2 Hf and 3 V, and corners with 5 V. Through its 6 O, V1 shares edges with 1 Hf and 3 V, and corners with 3 Hf and 2 V (V–O–V 145°). Through its 6 O, V2 shares edges with 2 Hf and 3 V, and corners with 2 Hf and 2 V (V–O–V 143°).", "Another structure of this formula, one from Alexandria in space group C2/m, lies 13 meV per atom below the crystal. That structure has a formation energy of −2.886 eV per atom and 13.7 Å³ per atom, and is listed with 9 atoms in its primitive cell. On its own mesh of k-points, that structure's gap is 1.2 eV in r²SCAN+U (a full calculation may find another magnetic order, and a gap that differs by about 1 eV).", "Occupations of the d shells' natural orbitals, out of 1 for each spin, with U = 1 eV on V: V1, majority 0.98, 0.33, 0.30, 0.24, 0.23 and minority 0.29, 0.28, 0.20, 0.19, 0.12; V2, majority 0.98, 0.35, 0.29, 0.24, 0.23 and minority 0.31, 0.28, 0.19 × 2, 0.10.", "The electrons with a U may settle in several states, and this is the lowest that a search found in this cell."]}, "run_times": {"relaxation_and_ground_state": ["The learned potential PET-OMat, first guess at the structure, which DFT may not use (9 atoms): 10 s on 4 vCPUs (AMD EPYC).", "r²SCAN+U single point, 12 runs: from 14 s (9 atoms, 192 k-points, light settings) to 29 s (18 atoms, 36 k-points, spin-polarised, light settings) on 4 vCPUs (AMD EPYC), summing to 4.3 min.", "r²SCAN+U single point, 15 runs (spin-polarised): from 14 s (18 atoms, 108 k-points, light settings) to 69 s (18 atoms, 200 k-points) on 16 vCPUs (AMD EPYC), summing to 5.9 min.", "r²SCAN+U search for the lowest filling of the orbitals, 2 runs (spin-polarised, light settings): 16 s (18 atoms, 12 k-points) and 28 s (9 atoms, 30 k-points) on 4 vCPUs (AMD EPYC).", "r²SCAN+U relaxation, 2 runs (spin-polarised, 7 steps): 19 s (9 atoms, 192 k-points) and 35 s (18 atoms, 48 k-points) on 16 vCPUs (AMD EPYC).", "r²SCAN+U single point with band energies, 4 runs (18 atoms, spin-polarised): from 13 s (36 k-points, bands at 12 k-points) to 68 s (200 k-points, bands at 191 k-points) on 16 vCPUs (AMD EPYC), summing to 3.2 min.", "r²SCAN+U+SOC single point with band energies (18 atoms, 36 k-points, bands at 12 k-points): 1.7 min on 16 vCPUs (AMD EPYC).", "Together these used 3.5 vCPU-hours."]}}